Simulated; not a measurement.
{"formula": "HfPt8", "space_group": "I4/mmm", "property": "relaxed structure and formation energy", "method": {"name": "r²SCAN", "program": "our DFT code", "known_error": "On alloys and other crystals with few anions or none in our tests, it missed measured formation enthalpies by 0.05 eV per atom and volumes by 1.5% on average. Its competing phases and elements may have used any of our builds. Put on one zero, their energies agreed within 0.13 meV per atom in nine of ten, but about one magnetic run in fifty ended in another state."}, "notes": ["A learned potential took the relaxation's first steps, and DFT finished it. No distortion of lower symmetry was looked for, except any that an order of spins or orbitals brings, so the crystal may be unstable against one.", "The values with spin–orbit coupling rest on a further run, with no atom moved. All the others leave it out. In our tests on six compounds, our DFT code and VASP differed by 0.01 eV per atom on average in the coupling's effect on the formation energy.", "The hull is built from a list of measured and predicted phases of these elements, in the same method. Most of those were relaxed by a learned potential and then loosely by DFT, which in a few left the potential's cell as it was.", "In our tests the cohesive energies of 22 transition metals missed by 0.4 eV per atom on average, and a compound carries its elements' errors in proportion.", "The states at the Fermi level are averaged over about 0.1 eV.", "A label such as Pt1 counts that element's sites, in the structure's order.", "The formation energy is relative to hcp Hf and fcc Pt.", "Our list of phases has no other structure of this formula, so none was compared."], "structure": {"cell": {"a": 8.431, "c": 3.96}, "sites": [["Hf", "2a", 0, 0, 0], ["Pt", "8h", 0.3357, 0.3357, 0], ["Pt", "8i", 0.3316, 0, 0]], "relaxed_in": "r²SCAN", "before_relaxation": {"source": "a calculated one, made by putting other elements into a structure from the Materials Project or the Crystallography Open Database and relaxing it with the learned potential PET-OMat", "space_group": "I4/mmm", "cell": {"a": 8.458, "c": 4.012}, "sites": [["Hf", "2a", 0, 0, 0], ["Pt", "8h", 0.3355, 0.3355, 0], ["Pt", "8i", 0.3312, 0, 0]]}}, "values": {"formation_energy_eV_per_atom": -0.561, "energy_above_hull_meV_per_atom": 0, "cohesive_energy_eV_per_atom": 6.32, "band_gap_eV": 0.0, "states_at_fermi_level_per_eV_per_atom": 0.93, "unenhanced_sommerfeld_coefficient_mJ_per_K2_per_mol_of_atoms": 2.19, "density_g_per_cm3": 20.52, "volume_Å3_per_atom": 15.64, "magnetic_order": "none", "formation_energy_with_spin_orbit_eV_per_atom": -0.541, "band_gap_with_spin_orbit_eV": 0.0, "states_at_fermi_level_with_spin_orbit_per_eV_per_atom": 0.89, "dimensions_of_bonding": 3, "is_polar": false, "nearest_neighbours_Å": {"Pt–Pt": 2.77, "Hf–Pt": 2.79}, "neighbours": {"Hf": "12 Pt (8 at 2.79 and 4 at 2.80 Å) [cuboctahedron]", "Pt1": "10 Pt at 2.77 to 2.85 Å and 2 Hf at 2.79 Å [cuboctahedron]", "Pt2": "1 Hf at 2.80 Å and 11 Pt at 2.80 to 2.84 Å [cuboctahedron]"}, "shortest_distances_of_other_pairs_Å": {"Hf–Hf": 3.96}, "lowest_mixture_of_other_formulas": [{"formula": "HfPt7", "space_group": "I4/mmm", "share_of_atoms": 0.889, "formation_energy_eV_per_atom": -0.593, "structure_is_from": "Alexandria"}, {"formula": "Pt", "share_of_atoms": 0.111}], "energy_above_that_mixture_meV_per_atom": -33}, "notes_on_the_results": {"notes": ["The relaxed crystal is itself among the listed phases, one built by analogy with a form of ZrPt₈.", "No lower state came from starting with parallel or opposed spins."]}, "run_times": {"relaxation_and_ground_state": ["The learned potential PET-MAD, first guess at the structure, which DFT may not use (9 atoms): 14 s on 4 vCPUs (AMD EPYC).", "Our DFT code, r²SCAN single point, 18 runs: from 5 s (9 atoms, 320 k-points, light settings) to 51 s (9 atoms, 320 k-points, spin-polarised, light settings) on 4 vCPUs, summing to 6.7 min.", "Our DFT code, r²SCAN relaxation, 2 runs (9 atoms): 13 s (320 k-points, 5 steps) and 24 s (648 k-points, 4 steps) on 4 vCPUs (Intel Xeon 6975P-C).", "Our DFT code, r²SCAN single point with band energies (9 atoms, 320 k-points, bands at 150 k-points): 31 s on 4 vCPUs (Intel Xeon Platinum 8488C).", "Our DFT code, r²SCAN single point with density of states (9 atoms, 192 k-points, 1,536-point k-mesh for the density of states): 27 s on 4 vCPUs (Intel Xeon Platinum 8488C).", "Our DFT code, r²SCAN+SOC single point with density of states (9 atoms, 192 k-points, 1,536-point k-mesh for the density of states): 59 s on 4 vCPUs (AMD EPYC 9R45).", "Together these used 38 vCPU-minutes."]}}